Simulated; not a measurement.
{"subject": "A step of wet etching: the Si–N bond of Si(NH₂)₃–N(SiH₃)₂, attacked in water by water, helped by H₃PO₄, with 3 further water molecules", "context": "The cluster is a free molecule that stands for one site of silicon nitride, with no lattice to hold it. The etchant is met in hot phosphoric acid. Clusters and etchants are crossed systematically, so this needn't be a workable etch, and one step's rate isn't a film's etch rate.", "cluster_smiles": "N[Si:1](N)(N)[N:2]([SiH3])[SiH3]", "etchant_smiles": "[OH2:3].OP(O)(O)=O", "numbered_atoms": "1 is the centre, 2 leaves it, and 3 or an atom like it attacks. Protons on N, O, S and halogens are free to move, so the names are of the starting forms.", "total_charge": 0, "method": {"search": "A learned potential (OrbMol-v2), with a correction for the solvent that we fitted to DFT, searched at random for the complexes, intermediates and saddles, with protons passing directly or by way of the other molecules. It kept only paths on which the named etchant breaks the named bond, though a water may bind the centre too, and which leave the cluster's other bonds whole. So an attack by another of the molecules, on another bond or on a capping group may be faster. Most of that search ran on a quicker network that we taught to copy the potential, which then refined the lowest. All structures are closed shells, so no path by way of radicals, or of the solid's own electrons and holes, was searched.", "structures_and_vibrations": "B3LYP-D4 in PySCF, in a C-PCM continuum of water with SMD's radii (but at least 2 Å for metals), then converged the lowest candidates, followed each saddle downhill to both its ends by relaxations in short steps, and gave the vibrations, by differences of its forces. Its basis is def2-SVP on H to F, and def2-TZVP on heavier atoms without the main groups' f functions, with diffuse functions on N, chalcogens and halogens. Every structure, vibration and energy here is from DFT or beyond. ", "energies": "Final energies are single points by PySCF, in the def2-TZVPD basis with density fitting, in SMD's continuum of water at 25 °C, with SMD18's radii for Br and I and at least 2 Å for each metal. Elements past Kr have def2's scalar-relativistic core potentials, and there is no other relativity, no spin–orbit coupling and no counterpoise correction. The second continuum is C-PCM, with 1.2 times the van der Waals radii (1.32 Å for H, and at least 2.4 Å for metals) and no surface tensions. The values in a vacuum are on the same structures. There most ions with two or more negative charges don't bind their last electrons, which only the basis holds in. CCSD(T) is a composite estimate of its basis limit in a vacuum, with ωB97M-V's solvation energy added: Hartree–Fock in quadruple zeta, MP2's correlation extrapolated from triple and quadruple zeta (both by PySCF), and Psi4's DLPNO-CCSD(T) less its local MP2 in triple zeta, with its normal cut-offs, but for a tight one on pairs and looser ones on triples. The bases are jun-cc-pV(n+d)Z for H, B to F and Al to Cl, cc-pwCVnZ for the d block, and aug-cc-pwCVnZ less its highest diffuse shell for the heavier p block, with core potentials from Cu on. The d block's outer cores and the heavier p block's d shells are correlated, and other cores are frozen. On 14 small reactions of ours, the local approximation was 0.014 eV (0.6% of their mean size) from canonical CCSD(T) on average, and at most 0.04 eV (3%), and bound every complex a little too weakly.", "charges_and_bond_orders": "Charges, Wiberg's bond orders (both in intrinsic atomic orbitals) and frontier levels are ωB97M-V's in SMD. Atoms are numbered by their lines in that point's own structure, and angles are in degrees.", "free_energies": "A free energy adds to each method's energy the zero-point and thermal terms of a rigid rotor and harmonic oscillator, with Grimme's free-rotor entropy for soft modes, at 1 mol/L. Each state is the lowest arrangement that was found for it, with no symmetry number or entropy of conformers, so values are for one bond. Changes of conformer and of hydrogen bonds, the moves of protons away from an intermediate's centre or within the reactants' and products' complexes, and a metal's uptake of water are all taken to be fast.", "barriers_and_rates": "The barrier is the largest rise in free energy along the path, from the separate reactants, their complex, or any intermediate that is reached before that rise's top. B3LYP-D4, with estimated thermal terms, judges which minima off the path are so reached. But where such a minimum seemed deep enough to raise the barrier, and its way in lay within about 30 kJ/mol of that top, ωB97M-V at 25 °C settles it for all methods. Every method's barrier is along the path that is lowest by ωB97M-V, which needn't be its own lowest. Rates are Eyring's, with no tunnelling or recrossing. The continuum is that of pure water at 25 °C at every temperature, which is a rough stand-in for a hot or concentrated bath, and its own entropy is counted in the energy. Bringing molecules together costs a gas's entropy here, so a barrier from the separate reactants probably grows too fast with temperature, by roughly 15 kJ/mol in 100 K, and these rates give no reliable activation energy. One sort of minimum off the path doesn't count towards the barrier: one with another of the molecules on its centre, if breaking the named bond from there was found to be clearly easier than returning to the path."}, "known_errors": "These calculations missed their check against measurements, in every method. On 31 measured rates of molecules in water, ωB97M-V's barriers are 13 kJ/mol (17%) off on average, which is over a hundredfold in rate. It orders 49 of 53 clearly different pairs of molecules' rates rightly, but its differences are about as far off as the measured ones are large. Against 19 etch rates of Si, Ge and their compounds, each taken as one site's barrier, it's 27 kJ/mol (30%) off, and orders only 16 of 21 clear pairs rightly, so it doesn't predict selectivities. Its 22 activation energies are 30 kJ/mol (51%) too low on average. No molecule tested an oxidation, fluoride's attack on Si, or any bond of Si or Ge but Si–O, and nothing tested HfO₂, ZrO₂, a low-k film or any III–V compound but AlN. For Si–N bonds, ωB97M-V's barriers are 38 kJ/mol (40%) too low on average against six etch rates of silicon nitride, and they wrongly make it faster than silica in dilute HF. Water's own path also runs in such a bath, so a barrier above water's doesn't mean that this etchant slows the step. In our own tests, three new searches in place of the one, with an earlier and less thorough way of following them up, moved 102 barriers by 4 kJ/mol (6%) on average, 13 of them by over 10, and by at most 26. Converging and vibrating the structures again in a triple-zeta basis on every atom moved 21 smaller cases' barriers by 1.2 kJ/mol (1.4%) on average, and by at most 4. The forces leave out the grid's response. Adding it, on a finer grid, moved 34 structures' free energies by 0.3 kJ/mol on average (0.4% of a typical barrier), and by at most 3.", "separate_reactants": {"about": "The zero of every level is the cluster alone at 1 mol/L, and the etchant together with its waters at 1 mol/L, each in the continuum.", "cluster": {"centre": "Si2", "centre's_charge": 1.73, "centre's_neighbours": [{"atoms": "Si2–N5", "group": "N(Si)(Si), which leaves", "length_ang": 1.753, "bond_order": 0.69, "charge": -1.33, "hydrogen_bonds_accepted": 0}, {"atoms": "Si2–N1", "group": "NH₂", "length_ang": 1.714, "bond_order": 0.82, "charge": -1.05, "hydrogen_bonds_accepted": 0, "angle_from_the_leaving_atom": 118}, {"atoms": "Si2–N3", "group": "NH₂", "length_ang": 1.719, "bond_order": 0.8, "charge": -1.04, "hydrogen_bonds_accepted": 0, "angle_from_the_leaving_atom": 104}, {"atoms": "Si2–N4", "group": "NH₂", "length_ang": 1.718, "bond_order": 0.8, "charge": -1.04, "hydrogen_bonds_accepted": 0, "angle_from_the_leaving_atom": 104}], "highest_filled_eV": -9.353, "lowest_empty_eV": 0.843}, "etchant_with_its_waters": {"molecules": "H₃PO₄ + 4 H₂O", "highest_filled_eV": -11.133}}, "mechanism": "associative: the centre takes a new group, and the bond breaks afterwards", "lowest_path_found": [{"point": "the reactants' complex", "molecules": "Si₃H₁₃N₄⁺ + H₂PO₄⁻ + 4 H₂O", "free_energy_at_25_C_kJ_per_mol": {"ωB97M-V": 1.5, "PBE0-D3(BJ)": -13.2, "r²SCAN-D4": -9.1, "LC-ωPBE-D3(BJ)": -5.0, "ωB97M-V in C-PCM": 15.7}, "energy_without_thermal_terms_by_ωB97M-V_kJ_per_mol": -74.9, "centre": "Si2", "centre's_charge": 1.77, "centre's_neighbours": [{"atoms": "Si2–N5", "group": "N(Si)(Si), which leaves", "length_ang": 1.714, "bond_order": 0.79, "charge": -1.33, "hydrogen_bonds_accepted": 0}, {"atoms": "Si2–N1", "group": "NH₂", "length_ang": 1.71, "bond_order": 0.83, "charge": -1.01, "hydrogen_bonds_accepted": 1, "angle_from_the_leaving_atom": 115}, {"atoms": "Si2–N3", "group": "NH₂", "length_ang": 1.701, "bond_order": 0.85, "charge": -1.02, "hydrogen_bonds_accepted": 1, "angle_from_the_leaving_atom": 111}, {"atoms": "Si2–N4", "group": "NH₃", "length_ang": 1.822, "bond_order": 0.58, "charge": -0.8, "hydrogen_bonds_accepted": 0, "angle_from_the_leaving_atom": 108}]}, {"point": "saddle 1", "what": "Between the two ends of its descents, Si2–O16 forms.", "unstable_mode_per_cm": "75i", "that_mode_mostly_changes": ["Si2–O16"], "free_energy_at_25_C_kJ_per_mol": {"ωB97M-V": 10.6, "PBE0-D3(BJ)": 7.9, "r²SCAN-D4": 8.2, "LC-ωPBE-D3(BJ)": 5.8, "ωB97M-V in C-PCM": 21.6}, "energy_without_thermal_terms_by_ωB97M-V_kJ_per_mol": -63.8, "centre": "Si2", "centre's_charge": 1.71, "centre's_neighbours": [{"atoms": "Si2–N5", "group": "N(Si)(Si), which leaves", "length_ang": 1.732, "bond_order": 0.73, "charge": -1.33, "hydrogen_bonds_accepted": 0}, {"atoms": "Si2–N1", "group": "NH₂", "length_ang": 1.727, "bond_order": 0.79, "charge": -0.99, "hydrogen_bonds_accepted": 1, "angle_from_the_leaving_atom": 117}, {"atoms": "Si2–N3", "group": "NH₂", "length_ang": 1.694, "bond_order": 0.87, "charge": -1.02, "hydrogen_bonds_accepted": 0, "angle_from_the_leaving_atom": 114}, {"atoms": "Si2–N4", "group": "NH₃", "length_ang": 1.867, "bond_order": 0.54, "charge": -0.78, "hydrogen_bonds_accepted": 0, "angle_from_the_leaving_atom": 101}, {"atoms": "Si2–O16", "group": "OH₂", "length_ang": 2.4, "bond_order": 0.17, "charge": -0.75, "hydrogen_bonds_accepted": 0, "angle_from_the_leaving_atom": 85}]}, {"point": "intermediate 1", "what": "an adduct", "molecules": "Si₃H₁₅N₄O⁺ + H₂PO₄⁻ + 3 H₂O", "free_energy_at_25_C_kJ_per_mol": {"ωB97M-V": -8.5, "PBE0-D3(BJ)": -14.2, "r²SCAN-D4": -18.0, "LC-ωPBE-D3(BJ)": -15.9, "ωB97M-V in C-PCM": -1.1}, "energy_without_thermal_terms_by_ωB97M-V_kJ_per_mol": -86.1, "centre": "Si2", "centre's_charge": 1.71, "centre's_neighbours": [{"atoms": "Si2–N5", "group": "N(Si)(Si), which leaves", "length_ang": 1.757, "bond_order": 0.67, "charge": -1.34, "hydrogen_bonds_accepted": 0}, {"atoms": "Si2–N1", "group": "NH₂", "length_ang": 1.75, "bond_order": 0.75, "charge": -0.98, "hydrogen_bonds_accepted": 1, "angle_from_the_leaving_atom": 115}, {"atoms": "Si2–N3", "group": "NH₂", "length_ang": 1.706, "bond_order": 0.86, "charge": -1.02, "hydrogen_bonds_accepted": 0, "angle_from_the_leaving_atom": 118}, {"atoms": "Si2–N4", "group": "NH₃", "length_ang": 2.002, "bond_order": 0.42, "charge": -0.76, "hydrogen_bonds_accepted": 0, "angle_from_the_leaving_atom": 92}, {"atoms": "Si2–O14", "group": "OH₂", "length_ang": 1.877, "bond_order": 0.42, "charge": -0.72, "hydrogen_bonds_accepted": 0, "angle_from_the_leaving_atom": 93}]}, {"point": "saddle 2", "what": "Between the two ends of its descents, H35 moves from O14 to O12 and H37 moves from O13 to N1.", "unstable_mode_per_cm": "965i", "that_mode_mostly_changes": ["N1–H37", "O13–H37"], "free_energy_at_25_C_kJ_per_mol": {"ωB97M-V": -0.7, "PBE0-D3(BJ)": -13.5, "r²SCAN-D4": -19.7, "LC-ωPBE-D3(BJ)": -13.1, "ωB97M-V in C-PCM": 10.2}, "energy_without_thermal_terms_by_ωB97M-V_kJ_per_mol": -69.6, "centre": "Si2", "centre's_charge": 1.72, "centre's_neighbours": [{"atoms": "Si2–N5", "group": "N(Si)(Si), which leaves", "length_ang": 1.749, "bond_order": 0.7, "charge": -1.34, "hydrogen_bonds_accepted": 0}, {"atoms": "Si2–N1", "group": "NH₂", "length_ang": 1.791, "bond_order": 0.67, "charge": -0.89, "hydrogen_bonds_accepted": 1, "angle_from_the_leaving_atom": 115}, {"atoms": "Si2–N3", "group": "NH₂", "length_ang": 1.701, "bond_order": 0.88, "charge": -1.01, "hydrogen_bonds_accepted": 0, "angle_from_the_leaving_atom": 121}, {"atoms": "Si2–N4", "group": "NH₃", "length_ang": 2.0, "bond_order": 0.43, "charge": -0.76, "hydrogen_bonds_accepted": 0, "angle_from_the_leaving_atom": 92}, {"atoms": "Si2–O14", "group": "OH₂", "length_ang": 1.854, "bond_order": 0.44, "charge": -0.73, "hydrogen_bonds_accepted": 0, "angle_from_the_leaving_atom": 93}], "other_changing_bonds": [{"atoms": "N1–H37", "length_ang": 1.318, "bond_order": 0.4}, {"atoms": "O12–H35", "length_ang": 1.512, "bond_order": 0.2}, {"atoms": "O13–H37", "length_ang": 1.195, "bond_order": 0.45}, {"atoms": "O14–H35", "length_ang": 1.032, "bond_order": 0.63}]}, {"point": "intermediate 2", "what": "an adduct", "molecules": "Si₃H₁₅N₄O⁺ + H₂PO₄⁻ + 3 H₂O", "free_energy_at_25_C_kJ_per_mol": {"ωB97M-V": -58.6, "PBE0-D3(BJ)": -67.2, "r²SCAN-D4": -68.5, "LC-ωPBE-D3(BJ)": -70.1, "ωB97M-V in C-PCM": -41.3}, "energy_without_thermal_terms_by_ωB97M-V_kJ_per_mol": -146.6, "centre": "Si2", "centre's_charge": 1.73, "centre's_neighbours": [{"atoms": "Si2–N5", "group": "N(Si)(Si), which leaves", "length_ang": 1.751, "bond_order": 0.69, "charge": -1.33, "hydrogen_bonds_accepted": 0}, {"atoms": "Si2–N1", "group": "NH₃", "length_ang": 1.961, "bond_order": 0.45, "charge": -0.76, "hydrogen_bonds_accepted": 0, "angle_from_the_leaving_atom": 94}, {"atoms": "Si2–N3", "group": "NH₃", "length_ang": 1.976, "bond_order": 0.45, "charge": -0.76, "hydrogen_bonds_accepted": 0, "angle_from_the_leaving_atom": 94}, {"atoms": "Si2–N4", "group": "NH₂", "length_ang": 1.742, "bond_order": 0.78, "charge": -0.98, "hydrogen_bonds_accepted": 1, "angle_from_the_leaving_atom": 119}, {"atoms": "Si2–O8", "group": "OH", "length_ang": 1.664, "bond_order": 0.73, "charge": -0.89, "hydrogen_bonds_accepted": 1, "angle_from_the_leaving_atom": 115}]}, {"point": "saddle 3", "what": "Between the two ends of its descents, H29 moves from O9 to N4.", "unstable_mode_per_cm": "954i", "that_mode_mostly_changes": ["N4–H29", "O9–H29"], "free_energy_at_25_C_kJ_per_mol": {"ωB97M-V": -45.8, "PBE0-D3(BJ)": -58.4, "r²SCAN-D4": -63.6, "LC-ωPBE-D3(BJ)": -60.3, "ωB97M-V in C-PCM": -31.3}, "energy_without_thermal_terms_by_ωB97M-V_kJ_per_mol": -120.0, "note": "By ωB97M-V, with the thermal terms, it lies under a neighbouring minimum, and so is no barrier from that side.", "centre": "Si2", "centre's_charge": 1.74, "centre's_neighbours": [{"atoms": "Si2–N5", "group": "N(Si)(Si), which leaves", "length_ang": 1.745, "bond_order": 0.71, "charge": -1.33, "hydrogen_bonds_accepted": 0}, {"atoms": "Si2–N1", "group": "NH₃", "length_ang": 1.967, "bond_order": 0.46, "charge": -0.77, "hydrogen_bonds_accepted": 0, "angle_from_the_leaving_atom": 93}, {"atoms": "Si2–N3", "group": "NH₃", "length_ang": 1.963, "bond_order": 0.45, "charge": -0.76, "hydrogen_bonds_accepted": 0, "angle_from_the_leaving_atom": 94}, {"atoms": "Si2–N4", "group": "NH₂", "length_ang": 1.791, "bond_order": 0.67, "charge": -0.89, "hydrogen_bonds_accepted": 1, "angle_from_the_leaving_atom": 118}, {"atoms": "Si2–O8", "group": "OH", "length_ang": 1.64, "bond_order": 0.8, "charge": -0.91, "hydrogen_bonds_accepted": 0, "angle_from_the_leaving_atom": 118}], "other_changing_bonds": [{"atoms": "N4–H29", "length_ang": 1.286, "bond_order": 0.43}, {"atoms": "O9–H29", "length_ang": 1.222, "bond_order": 0.41}]}, {"point": "intermediate 3", "what": "an adduct", "molecules": "Si₃H₁₆N₄O²⁺ + HPO₄²⁻ + 3 H₂O", "free_energy_at_25_C_kJ_per_mol": {"ωB97M-V": -37.4, "PBE0-D3(BJ)": -49.2, "r²SCAN-D4": -52.9, "LC-ωPBE-D3(BJ)": -51.8, "ωB97M-V in C-PCM": -18.8}, "energy_without_thermal_terms_by_ωB97M-V_kJ_per_mol": -124.7, "centre": "Si2", "centre's_charge": 1.75, "centre's_neighbours": [{"atoms": "Si2–N5", "group": "N(Si)(Si), which leaves", "length_ang": 1.733, "bond_order": 0.73, "charge": -1.34, "hydrogen_bonds_accepted": 0}, {"atoms": "Si2–N1", "group": "NH₃", "length_ang": 1.955, "bond_order": 0.47, "charge": -0.77, "hydrogen_bonds_accepted": 0, "angle_from_the_leaving_atom": 95}, {"atoms": "Si2–N3", "group": "NH₃", "length_ang": 1.955, "bond_order": 0.46, "charge": -0.77, "hydrogen_bonds_accepted": 0, "angle_from_the_leaving_atom": 95}, {"atoms": "Si2–N4", "group": "NH₃", "length_ang": 1.844, "bond_order": 0.59, "charge": -0.79, "hydrogen_bonds_accepted": 0, "angle_from_the_leaving_atom": 118}, {"atoms": "Si2–O8", "group": "OH", "length_ang": 1.634, "bond_order": 0.81, "charge": -0.91, "hydrogen_bonds_accepted": 0, "angle_from_the_leaving_atom": 119}]}, {"point": "saddle 4", "what": "Between the two ends of its descents, Si2–O16 forms.", "unstable_mode_per_cm": "101i", "that_mode_mostly_changes": ["Si2–O16"], "free_energy_at_25_C_kJ_per_mol": {"ωB97M-V": -6.1, "PBE0-D3(BJ)": -12.5, "r²SCAN-D4": -17.4, "LC-ωPBE-D3(BJ)": -17.2, "ωB97M-V in C-PCM": 15.6}, "energy_without_thermal_terms_by_ωB97M-V_kJ_per_mol": -98.3, "centre": "Si2", "centre's_charge": 1.75, "centre's_neighbours": [{"atoms": "Si2–N5", "group": "N(Si)(Si), which leaves", "length_ang": 1.727, "bond_order": 0.76, "charge": -1.33, "hydrogen_bonds_accepted": 0}, {"atoms": "Si2–N1", "group": "NH₃", "length_ang": 1.877, "bond_order": 0.57, "charge": -0.77, "hydrogen_bonds_accepted": 0, "angle_from_the_leaving_atom": 107}, {"atoms": "Si2–N3", "group": "NH₃", "length_ang": 1.931, "bond_order": 0.49, "charge": -0.77, "hydrogen_bonds_accepted": 0, "angle_from_the_leaving_atom": 100}, {"atoms": "Si2–N4", "group": "NH₃", "length_ang": 1.955, "bond_order": 0.47, "charge": -0.76, "hydrogen_bonds_accepted": 0, "angle_from_the_leaving_atom": 99}, {"atoms": "Si2–O8", "group": "OH", "length_ang": 1.668, "bond_order": 0.72, "charge": -0.91, "hydrogen_bonds_accepted": 0, "angle_from_the_leaving_atom": 105}, {"atoms": "Si2–O16", "group": "OH₂", "length_ang": 2.893, "bond_order": 0.07, "charge": -0.82, "hydrogen_bonds_accepted": 1, "angle_from_the_leaving_atom": 171}]}, {"point": "intermediate 4", "what": "an adduct", "molecules": "Si₃H₁₈N₄O₂²⁺ + HPO₄²⁻ + 2 H₂O", "free_energy_at_25_C_kJ_per_mol": {"ωB97M-V": -42.2, "PBE0-D3(BJ)": -48.1, "r²SCAN-D4": -54.1, "LC-ωPBE-D3(BJ)": -56.6, "ωB97M-V in C-PCM": -24.4}, "energy_without_thermal_terms_by_ωB97M-V_kJ_per_mol": -139.9, "centre": "Si2", "centre's_charge": 1.71, "centre's_neighbours": [{"atoms": "Si2–N5", "group": "N(Si)(Si), which leaves", "length_ang": 1.809, "bond_order": 0.64, "charge": -1.32, "hydrogen_bonds_accepted": 0}, {"atoms": "Si2–N1", "group": "NH₃", "length_ang": 1.953, "bond_order": 0.49, "charge": -0.76, "hydrogen_bonds_accepted": 0, "angle_from_the_leaving_atom": 94}, {"atoms": "Si2–N3", "group": "NH₃", "length_ang": 1.952, "bond_order": 0.47, "charge": -0.75, "hydrogen_bonds_accepted": 0, "angle_from_the_leaving_atom": 94}, {"atoms": "Si2–N4", "group": "NH₃", "length_ang": 1.958, "bond_order": 0.46, "charge": -0.75, "hydrogen_bonds_accepted": 0, "angle_from_the_leaving_atom": 95}, {"atoms": "Si2–O8", "group": "OH", "length_ang": 1.712, "bond_order": 0.62, "charge": -0.91, "hydrogen_bonds_accepted": 0, "angle_from_the_leaving_atom": 91}, {"atoms": "Si2–O16", "group": "OH₂", "length_ang": 1.88, "bond_order": 0.45, "charge": -0.74, "hydrogen_bonds_accepted": 0, "angle_from_the_leaving_atom": 179}]}, {"point": "saddle 5", "what": "Between the two ends of its descents, H31 moves from O16 to O9.", "unstable_mode_per_cm": "255i", "that_mode_mostly_changes": ["O9–H31", "O16–H31"], "free_energy_at_25_C_kJ_per_mol": {"ωB97M-V": -47.7, "PBE0-D3(BJ)": -53.9, "r²SCAN-D4": -60.5, "LC-ωPBE-D3(BJ)": -62.2, "ωB97M-V in C-PCM": -31.8}, "energy_without_thermal_terms_by_ωB97M-V_kJ_per_mol": -140.6, "note": "By ωB97M-V, with the thermal terms, it lies under a neighbouring minimum, and so is no barrier from that side.", "centre": "Si2", "centre's_charge": 1.71, "centre's_neighbours": [{"atoms": "Si2–N5", "group": "N(Si)(Si), which leaves", "length_ang": 1.814, "bond_order": 0.64, "charge": -1.32, "hydrogen_bonds_accepted": 0}, {"atoms": "Si2–N1", "group": "NH₃", "length_ang": 1.959, "bond_order": 0.49, "charge": -0.76, "hydrogen_bonds_accepted": 0, "angle_from_the_leaving_atom": 93}, {"atoms": "Si2–N3", "group": "NH₃", "length_ang": 1.956, "bond_order": 0.47, "charge": -0.75, "hydrogen_bonds_accepted": 0, "angle_from_the_leaving_atom": 93}, {"atoms": "Si2–N4", "group": "NH₃", "length_ang": 1.96, "bond_order": 0.46, "charge": -0.75, "hydrogen_bonds_accepted": 0, "angle_from_the_leaving_atom": 94}, {"atoms": "Si2–O8", "group": "OH", "length_ang": 1.715, "bond_order": 0.62, "charge": -0.91, "hydrogen_bonds_accepted": 0, "angle_from_the_leaving_atom": 90}, {"atoms": "Si2–O16", "group": "OH₂", "length_ang": 1.852, "bond_order": 0.48, "charge": -0.76, "hydrogen_bonds_accepted": 0, "angle_from_the_leaving_atom": 179}], "other_changing_bonds": [{"atoms": "O9–H31", "length_ang": 1.298, "bond_order": 0.34}, {"atoms": "O16–H31", "length_ang": 1.127, "bond_order": 0.5}]}, {"point": "intermediate 5", "what": "an adduct", "molecules": "Si₃H₁₇N₄O₂⁺ + H₂PO₄⁻ + 2 H₂O", "free_energy_at_25_C_kJ_per_mol": {"ωB97M-V": -81.8, "PBE0-D3(BJ)": -81.0, "r²SCAN-D4": -87.6, "LC-ωPBE-D3(BJ)": -92.7, "ωB97M-V in C-PCM": -69.6}, "energy_without_thermal_terms_by_ωB97M-V_kJ_per_mol": -173.6, "centre": "Si2", "centre's_charge": 1.71, "centre's_neighbours": [{"atoms": "Si2–N5", "group": "N(Si)(Si), which leaves", "length_ang": 1.815, "bond_order": 0.62, "charge": -1.32, "hydrogen_bonds_accepted": 0}, {"atoms": "Si2–N1", "group": "NH₃", "length_ang": 2.005, "bond_order": 0.44, "charge": -0.75, "hydrogen_bonds_accepted": 0, "angle_from_the_leaving_atom": 178}, {"atoms": "Si2–N3", "group": "NH₃", "length_ang": 1.944, "bond_order": 0.47, "charge": -0.75, "hydrogen_bonds_accepted": 0, "angle_from_the_leaving_atom": 93}, {"atoms": "Si2–N4", "group": "NH₃", "length_ang": 1.985, "bond_order": 0.45, "charge": -0.75, "hydrogen_bonds_accepted": 0, "angle_from_the_leaving_atom": 92}, {"atoms": "Si2–O8", "group": "OH", "length_ang": 1.748, "bond_order": 0.58, "charge": -0.87, "hydrogen_bonds_accepted": 1, "angle_from_the_leaving_atom": 94}, {"atoms": "Si2–O16", "group": "OH", "length_ang": 1.737, "bond_order": 0.58, "charge": -0.87, "hydrogen_bonds_accepted": 1, "angle_from_the_leaving_atom": 91}]}, {"point": "saddle 6", "what": "Between the two ends of its descents, H30 moves from O12 to N5.", "unstable_mode_per_cm": "1046i", "that_mode_mostly_changes": ["N5–H30", "O12–H30"], "free_energy_at_25_C_kJ_per_mol": {"ωB97M-V": -42.0, "PBE0-D3(BJ)": -48.6, "r²SCAN-D4": -54.9, "LC-ωPBE-D3(BJ)": -58.4, "ωB97M-V in C-PCM": -21.5}, "energy_without_thermal_terms_by_ωB97M-V_kJ_per_mol": -132.1, "centre": "Si2", "centre's_charge": 1.71, "centre's_neighbours": [{"atoms": "Si2–N5", "group": "N(Si)(Si), which leaves", "length_ang": 1.915, "bond_order": 0.53, "charge": -1.21, "hydrogen_bonds_accepted": 1}, {"atoms": "Si2–N1", "group": "NH₃", "length_ang": 1.965, "bond_order": 0.48, "charge": -0.76, "hydrogen_bonds_accepted": 0, "angle_from_the_leaving_atom": 91}, {"atoms": "Si2–N3", "group": "NH₃", "length_ang": 1.948, "bond_order": 0.48, "charge": -0.76, "hydrogen_bonds_accepted": 0, "angle_from_the_leaving_atom": 90}, {"atoms": "Si2–N4", "group": "NH₃", "length_ang": 1.998, "bond_order": 0.44, "charge": -0.76, "hydrogen_bonds_accepted": 0, "angle_from_the_leaving_atom": 175}, {"atoms": "Si2–O8", "group": "OH", "length_ang": 1.727, "bond_order": 0.6, "charge": -0.92, "hydrogen_bonds_accepted": 0, "angle_from_the_leaving_atom": 93}, {"atoms": "Si2–O16", "group": "OH", "length_ang": 1.721, "bond_order": 0.62, "charge": -0.92, "hydrogen_bonds_accepted": 0, "angle_from_the_leaving_atom": 92}], "other_changing_bonds": [{"atoms": "N5–H30", "length_ang": 1.321, "bond_order": 0.4}, {"atoms": "O12–H30", "length_ang": 1.199, "bond_order": 0.44}]}, {"point": "intermediate 6", "what": "an adduct", "molecules": "Si₃H₁₈N₄O₂²⁺ + HPO₄²⁻ + 2 H₂O", "free_energy_at_25_C_kJ_per_mol": {"ωB97M-V": -48.3, "PBE0-D3(BJ)": -51.2, "r²SCAN-D4": -54.7, "LC-ωPBE-D3(BJ)": -63.6, "ωB97M-V in C-PCM": -21.4}, "energy_without_thermal_terms_by_ωB97M-V_kJ_per_mol": -146.8, "centre": "Si2", "centre's_charge": 1.72, "centre's_neighbours": [{"atoms": "Si2–N5", "group": "NH(Si)(Si), which leaves", "length_ang": 1.992, "bond_order": 0.45, "charge": -1.1, "hydrogen_bonds_accepted": 0}, {"atoms": "Si2–N1", "group": "NH₃", "length_ang": 1.929, "bond_order": 0.5, "charge": -0.77, "hydrogen_bonds_accepted": 0, "angle_from_the_leaving_atom": 90}, {"atoms": "Si2–N3", "group": "NH₃", "length_ang": 1.943, "bond_order": 0.49, "charge": -0.76, "hydrogen_bonds_accepted": 0, "angle_from_the_leaving_atom": 88}, {"atoms": "Si2–N4", "group": "NH₃", "length_ang": 1.96, "bond_order": 0.47, "charge": -0.76, "hydrogen_bonds_accepted": 0, "angle_from_the_leaving_atom": 175}, {"atoms": "Si2–O8", "group": "OH", "length_ang": 1.722, "bond_order": 0.61, "charge": -0.91, "hydrogen_bonds_accepted": 0, "angle_from_the_leaving_atom": 90}, {"atoms": "Si2–O16", "group": "OH", "length_ang": 1.716, "bond_order": 0.63, "charge": -0.92, "hydrogen_bonds_accepted": 0, "angle_from_the_leaving_atom": 92}]}, {"point": "saddle 7", "what": "Between the two ends of its descents, Si2–N5 breaks.", "unstable_mode_per_cm": "67i", "that_mode_mostly_changes": ["Si2–N5"], "free_energy_at_25_C_kJ_per_mol": {"ωB97M-V": -19.4, "PBE0-D3(BJ)": -19.4, "r²SCAN-D4": -27.2, "LC-ωPBE-D3(BJ)": -29.8, "ωB97M-V in C-PCM": 10.4}, "energy_without_thermal_terms_by_ωB97M-V_kJ_per_mol": -111.2, "centre": "Si2", "centre's_charge": 1.78, "centre's_neighbours": [{"atoms": "Si2–N5", "group": "NH(Si)(Si), which leaves", "length_ang": 2.698, "bond_order": 0.14, "charge": -1.16, "hydrogen_bonds_accepted": 0}, {"atoms": "Si2–N1", "group": "NH₃", "length_ang": 1.902, "bond_order": 0.53, "charge": -0.78, "hydrogen_bonds_accepted": 0, "angle_from_the_leaving_atom": 81}, {"atoms": "Si2–N3", "group": "NH₃", "length_ang": 1.89, "bond_order": 0.54, "charge": -0.77, "hydrogen_bonds_accepted": 0, "angle_from_the_leaving_atom": 82}, {"atoms": "Si2–N4", "group": "NH₃", "length_ang": 1.93, "bond_order": 0.49, "charge": -0.75, "hydrogen_bonds_accepted": 0, "angle_from_the_leaving_atom": 80}, {"atoms": "Si2–O8", "group": "OH", "length_ang": 1.677, "bond_order": 0.7, "charge": -0.89, "hydrogen_bonds_accepted": 0, "angle_from_the_leaving_atom": 82}, {"atoms": "Si2–O16", "group": "OH", "length_ang": 1.668, "bond_order": 0.71, "charge": -0.92, "hydrogen_bonds_accepted": 0, "angle_from_the_leaving_atom": 173}], "other_imaginary_modes_counted_as_real_per_cm": ["38i"]}, {"point": "the products' complex", "molecules": "SiH₁₀N₃O₂⁺ + H₂PO₄⁻ + Si₂H₇N + 2 H₂O", "free_energy_at_25_C_kJ_per_mol": {"ωB97M-V": -88.2, "PBE0-D3(BJ)": -92.0, "r²SCAN-D4": -100.8, "LC-ωPBE-D3(BJ)": -93.8, "ωB97M-V in C-PCM": -70.7}, "energy_without_thermal_terms_by_ωB97M-V_kJ_per_mol": -175.0, "centre": "Si2", "centre's_charge": 1.8, "centre's_neighbours": [{"atoms": "Si2–N5", "group": "NH(Si)(Si), which leaves", "length_ang": 4.445, "bond_order": 0, "charge": -1.2, "hydrogen_bonds_accepted": 1}, {"atoms": "Si2–N1", "group": "NH₃", "length_ang": 1.955, "bond_order": 0.45, "charge": -0.75, "hydrogen_bonds_accepted": 0}, {"atoms": "Si2–N3", "group": "NH₂", "length_ang": 1.742, "bond_order": 0.75, "charge": -1.0, "hydrogen_bonds_accepted": 1}, {"atoms": "Si2–N4", "group": "NH₃", "length_ang": 1.954, "bond_order": 0.46, "charge": -0.77, "hydrogen_bonds_accepted": 0}, {"atoms": "Si2–O8", "group": "OH", "length_ang": 1.662, "bond_order": 0.71, "charge": -0.9, "hydrogen_bonds_accepted": 1}, {"atoms": "Si2–O16", "group": "OH", "length_ang": 1.664, "bond_order": 0.73, "charge": -0.91, "hydrogen_bonds_accepted": 0}]}], "another_path": {"mechanism": "associative: the centre takes a new group, and the bond breaks afterwards", "points": ["the reactants' complex", "saddle 1", "intermediate 1", "saddle 2", "intermediate 2", "saddle 3", "intermediate 3", {"point": "saddle 8", "what": "Between the two ends of its descents, Si2–O16 forms and H38 moves from O16 to O9.", "unstable_mode_per_cm": "43i", "that_mode_mostly_changes": ["Si2–O16"], "free_energy_at_25_C_kJ_per_mol": {"ωB97M-V": -6.8, "PBE0-D3(BJ)": -11.7, "r²SCAN-D4": -17.2, "LC-ωPBE-D3(BJ)": -18.2, "ωB97M-V in C-PCM": 18.2}, "energy_without_thermal_terms_by_ωB97M-V_kJ_per_mol": -95.2, "centre": "Si2", "centre's_charge": 1.75, "centre's_neighbours": [{"atoms": "Si2–N5", "group": "N(Si)(Si), which leaves", "length_ang": 1.728, "bond_order": 0.75, "charge": -1.33, "hydrogen_bonds_accepted": 0}, {"atoms": "Si2–N1", "group": "NH₃", "length_ang": 1.875, "bond_order": 0.57, "charge": -0.77, "hydrogen_bonds_accepted": 0, "angle_from_the_leaving_atom": 107}, {"atoms": "Si2–N3", "group": "NH₃", "length_ang": 1.924, "bond_order": 0.51, "charge": -0.78, "hydrogen_bonds_accepted": 0, "angle_from_the_leaving_atom": 100}, {"atoms": "Si2–N4", "group": "NH₃", "length_ang": 1.935, "bond_order": 0.48, "charge": -0.76, "hydrogen_bonds_accepted": 0, "angle_from_the_leaving_atom": 99}, {"atoms": "Si2–O8", "group": "OH", "length_ang": 1.665, "bond_order": 0.74, "charge": -0.88, "hydrogen_bonds_accepted": 0, "angle_from_the_leaving_atom": 109}, {"atoms": "Si2–O16", "group": "OH₂", "length_ang": 3.106, "bond_order": 0.04, "charge": -0.8, "hydrogen_bonds_accepted": 1, "angle_from_the_leaving_atom": 173}]}, "intermediate 5", "saddle 6", "intermediate 6", "saddle 7", "the products' complex"]}, "other_minima": [{"point": "intermediate 7", "what": "an adduct", "molecules": "Si₃H₁₇PN₄O₅ + 3 H₂O", "free_energy_at_25_C_kJ_per_mol": {"ωB97M-V": -102.4, "PBE0-D3(BJ)": -104.3, "r²SCAN-D4": -107.1, "LC-ωPBE-D3(BJ)": -116.6, "ωB97M-V in C-PCM": -85.5}, "energy_without_thermal_terms_by_ωB97M-V_kJ_per_mol": -201.9, "centre": "Si2", "centre's_charge": 1.72, "centre's_neighbours": [{"atoms": "Si2–N5", "group": "N(Si)(Si), which leaves", "length_ang": 1.813, "bond_order": 0.62, "charge": -1.32, "hydrogen_bonds_accepted": 0}, {"atoms": "Si2–N1", "group": "NH₃", "length_ang": 1.955, "bond_order": 0.46, "charge": -0.74, "hydrogen_bonds_accepted": 0, "angle_from_the_leaving_atom": 93}, {"atoms": "Si2–N3", "group": "NH₃", "length_ang": 1.988, "bond_order": 0.46, "charge": -0.76, "hydrogen_bonds_accepted": 0, "angle_from_the_leaving_atom": 179}, {"atoms": "Si2–N4", "group": "NH₃", "length_ang": 1.959, "bond_order": 0.46, "charge": -0.75, "hydrogen_bonds_accepted": 0, "angle_from_the_leaving_atom": 93}, {"atoms": "Si2–O8", "group": "OH", "length_ang": 1.731, "bond_order": 0.6, "charge": -0.92, "hydrogen_bonds_accepted": 0, "angle_from_the_leaving_atom": 92}, {"atoms": "Si2–O12", "group": "O(P)", "length_ang": 1.755, "bond_order": 0.53, "charge": -0.98, "hydrogen_bonds_accepted": 0, "angle_from_the_leaving_atom": 91}]}], "ways_into_side_wells": [{"from": "intermediate 3", "to": "intermediate 7", "point": "saddle 9", "what": "Between the two ends of its descents, Si2–O12 forms.", "unstable_mode_per_cm": "60i", "that_mode_mostly_changes": ["Si2–O12"], "free_energy_at_25_C_kJ_per_mol": {"ωB97M-V": -19.5, "PBE0-D3(BJ)": -26.0, "r²SCAN-D4": -30.3, "LC-ωPBE-D3(BJ)": -31.7, "ωB97M-V in C-PCM": 0.6}, "energy_without_thermal_terms_by_ωB97M-V_kJ_per_mol": -104.4, "centre": "Si2", "centre's_charge": 1.75, "centre's_neighbours": [{"atoms": "Si2–N5", "group": "N(Si)(Si), which leaves", "length_ang": 1.732, "bond_order": 0.74, "charge": -1.33, "hydrogen_bonds_accepted": 0}, {"atoms": "Si2–N1", "group": "NH₃", "length_ang": 1.882, "bond_order": 0.56, "charge": -0.77, "hydrogen_bonds_accepted": 0, "angle_from_the_leaving_atom": 109}, {"atoms": "Si2–N3", "group": "NH₃", "length_ang": 1.943, "bond_order": 0.47, "charge": -0.76, "hydrogen_bonds_accepted": 0, "angle_from_the_leaving_atom": 98}, {"atoms": "Si2–N4", "group": "NH₃", "length_ang": 1.955, "bond_order": 0.47, "charge": -0.77, "hydrogen_bonds_accepted": 0, "angle_from_the_leaving_atom": 98}, {"atoms": "Si2–O8", "group": "OH", "length_ang": 1.644, "bond_order": 0.78, "charge": -0.93, "hydrogen_bonds_accepted": 0, "angle_from_the_leaving_atom": 107}, {"atoms": "Si2–O12", "group": "O(P)", "length_ang": 2.85, "bond_order": 0.07, "charge": -1.07, "hydrogen_bonds_accepted": 1, "angle_from_the_leaving_atom": 170}]}], "net_reaction": {"about": "That bond's reaction with the neutral reagent, between separate molecules in the continuum with no explicit water, each at 1 mol/L but for water, which is pure. Against eight measured equilibria, ωB97M-V's net reactions are 28 kJ/mol (109%) too favourable for the four in which HF replaces a borate's OH, and 6 (47%) off on average for the rest.", "smiles": "N[Si](N)(N)N([SiH3])[SiH3] + O >> N[Si](N)(N)O + [SiH3]N[SiH3]", "free_energy_at_25_C_kJ_per_mol": {"ωB97M-V": -39.8, "PBE0-D3(BJ)": -35.9, "r²SCAN-D4": -43.0, "LC-ωPBE-D3(BJ)": -33.3, "CCSD(T)": -39.8, "ωB97M-V in C-PCM": -43.4}, "energy_without_thermal_terms_by_ωB97M-V_kJ_per_mol": -16.6}, "other_saddles_or_held_points": {"about": "These are the structures' own B3LYP-D4 energies, with no thermal terms, above the reactants' complex. None is on the paths above.", "list": [{"between": ["intermediate 2", "an adduct"], "is_a_saddle": true, "energy_kJ_per_mol": 15.5, "changing_bonds_ang": ["N–H 1.23", "O–H 1.30"]}, {"between": ["the products' complex", "an adduct"], "is_a_saddle": true, "energy_kJ_per_mol": 18.4, "changing_bonds_ang": ["Si–N 2.44"]}]}, "starts_in_the_search": 9954, "doubts": ["Some of these results are doubtful; see the notes after them."], "series": ["Si–N(SiH₃)₂, with NH₂ or OH on the centre, in which what changes is the number of OH groups on the centre", "Si–N(SiH₃)₂, with NH₂ or F on the centre, in which what changes is the number of F groups on the centre", "Si(NH₂)₃ bound to N, in which what changes is the group that leaves", "Si(NH₂)₃ bound to SiH₃ through a bridge, in which what changes is the bridge", "Si(NH₂)₃–N(SiH₃)₂ with each etchant"], "structures_ang": {"the separate cluster": ["N 1.807 -1.118 0.863", "Si 0.476 -0.040 0.820", "N 1.180 1.517 1.002", "N -0.638 -0.689 1.956", "N -0.447 0.081 -0.665", "Si -1.771 -1.019 -0.920", "Si 0.114 1.170 -1.901", "H 1.645 -2.122 0.871", "H 2.655 -0.896 0.346", "H 0.599 2.352 0.958", "H 1.931 1.647 1.678", "H -1.552 -0.261 2.090", "H -0.289 -1.055 2.839", "H -2.937 -0.713 -0.053", "H -2.219 -0.906 -2.331", "H -1.373 -2.428 -0.673", "H -0.627 0.890 -3.157", "H -0.118 2.595 -1.552", "H 1.563 0.993 -2.170"], "the reactants' complex": ["N -2.176 -0.722 1.226", "Si -1.092 0.490 0.698", "N -1.052 0.705 -0.989", "N 0.516 -0.217 1.180", "N -1.259 1.999 1.495", "Si -0.277 3.396 1.092", "Si -2.492 2.189 2.729", "O 2.979 0.778 0.099", "O 1.654 -1.688 -2.372", "P 2.269 -2.553 -1.161", "O 1.274 -2.551 -0.016", "O 2.741 -3.887 -1.641", "O 3.559 -1.697 -0.772", "O 1.568 1.142 -2.151", "O -1.365 -3.126 -0.281", "O -0.965 -1.904 -2.655", "H -3.153 -0.657 0.939", "H -2.120 -1.080 2.181", "H -1.117 -0.119 -1.595", "H -1.621 1.460 -1.373", "H 0.561 -0.401 2.191", "H 1.335 0.384 0.959", "H 0.276 4.000 2.328", "H 0.828 2.948 0.218", "H -1.080 4.425 0.386", "H -2.247 1.289 3.881", "H -3.845 1.918 2.189", "H -2.419 3.600 3.179", "H 3.682 1.412 0.306", "H 2.543 1.094 -0.738", "H -1.307 -2.374 -3.431", "H 0.744 -1.138 0.701", "H 0.666 -1.817 -2.517", "H 0.673 1.143 -1.739", "H 1.699 0.195 -2.369", "H -1.728 -2.381 0.247", "H 3.377 -0.784 -0.408", "H -0.387 -3.036 -0.156", "H -1.243 -2.434 -1.860"], "saddle 1": ["N -0.456 -1.263 1.430", "Si 0.359 0.115 0.781", "N -0.257 1.076 -0.470", "N 1.576 -0.852 -0.253", "N 1.423 0.962 1.854", "Si 1.883 0.221 3.361", "Si 1.943 2.556 1.375", "O -3.751 0.688 0.745", "O -1.998 -1.298 -2.857", "P -0.438 -1.383 -3.192", "O -0.450 -1.997 -4.683", "O 0.234 -2.319 -2.226", "O 0.147 -0.005 -3.338", "O 2.625 0.714 -2.480", "O -2.639 -1.614 -0.306", "O -1.400 1.155 2.040", "H -0.986 -1.153 2.292", "H 0.047 -2.151 1.443", "H -0.088 0.843 -1.449", "H -1.078 1.658 -0.352", "H 2.224 -1.404 0.316", "H 2.149 -0.236 -0.861", "H 2.996 0.993 3.961", "H 0.758 0.179 4.330", "H 2.329 -1.176 3.128", "H 2.929 3.036 2.373", "H 0.813 3.519 1.337", "H 2.586 2.540 0.039", "H -3.915 1.318 0.026", "H -3.463 -0.143 0.297", "H -2.219 -1.435 -1.888", "H -0.805 -2.900 -4.733", "H 1.100 -1.507 -0.919", "H 1.736 0.478 -2.850", "H 2.547 1.643 -2.216", "H -1.843 -1.576 0.297", "H -3.074 -2.461 -0.121", "H -2.284 1.075 1.596", "H -1.258 2.105 2.172"], "intermediate 1": ["N 0.085 -0.796 1.247", "Si 1.417 -0.187 0.288", "N 2.266 -1.037 -0.923", "N 2.691 -0.955 1.628", "N 1.907 1.459 0.657", "Si 3.072 2.200 -0.397", "Si 1.259 2.252 2.058", "O -2.901 0.197 1.299", "O -2.559 -3.639 -1.905", "P -2.012 -2.291 -1.230", "O -3.233 -1.504 -0.828", "O -1.043 -1.592 -2.153", "O -1.238 -2.840 0.049", "O 0.218 0.371 -1.044", "O -3.588 0.817 -2.257", "O -1.764 1.955 -0.508", "H -0.781 -0.253 1.244", "H 0.269 -1.092 2.205", "H 3.061 -1.644 -0.756", "H 2.009 -1.001 -1.904", "H 2.541 -0.586 2.572", "H 2.637 -1.977 1.704", "H 2.636 2.162 -1.814", "H 4.396 1.527 -0.317", "H 3.248 3.617 0.006", "H -0.201 2.494 1.945", "H 1.943 3.553 2.245", "H 1.473 1.424 3.276", "H -3.103 -0.451 0.578", "H -3.756 0.427 1.692", "H -2.376 1.699 -1.238", "H 3.663 -0.732 1.389", "H -1.866 -4.202 -2.290", "H -0.501 1.051 -0.806", "H -0.265 -0.383 -1.527", "H -3.282 0.660 -3.162", "H -0.679 -2.126 0.515", "H -3.489 -0.056 -1.800", "H -2.153 1.478 0.263"], "saddle 2": ["N 0.043 -0.908 1.212", "Si 1.410 -0.236 0.269", "N 2.271 -1.106 -0.912", "N 2.666 -0.980 1.637", "N 1.844 1.410 0.669", "Si 2.919 2.239 -0.424", "Si 1.250 2.228 2.083", "O -2.774 0.232 1.275", "O -2.578 -3.600 -1.904", "P -1.995 -2.258 -1.219", "O -3.220 -1.456 -0.827", "O -1.075 -1.559 -2.208", "O -1.190 -2.745 0.023", "O 0.227 0.296 -1.055", "O -3.550 0.850 -2.246", "O -1.676 1.974 -0.548", "H -0.761 -0.274 1.308", "H 0.258 -1.242 2.153", "H 3.074 -1.700 -0.728", "H 2.026 -1.083 -1.896", "H 2.479 -0.640 2.585", "H 2.655 -2.005 1.693", "H 2.466 2.132 -1.831", "H 4.302 1.702 -0.346", "H 2.948 3.672 -0.038", "H -0.019 2.958 1.832", "H 2.258 3.204 2.561", "H 0.997 1.230 3.152", "H -3.029 -0.410 0.564", "H -3.583 0.412 1.777", "H -2.309 1.721 -1.263", "H 3.632 -0.710 1.426", "H -1.889 -4.192 -2.248", "H -0.465 1.012 -0.839", "H -0.276 -0.446 -1.568", "H -3.258 0.687 -3.155", "H -0.561 -1.900 0.587", "H -3.454 -0.024 -1.786", "H -2.062 1.518 0.236"], "intermediate 2": ["N 1.552 1.874 -0.101", "Si 0.222 0.535 -0.634", "N -0.988 -0.989 -0.976", "N 1.532 -0.479 -1.170", "N -0.571 1.591 -1.784", "Si -0.032 1.550 -3.437", "Si -1.845 2.639 -1.232", "O -0.346 0.628 0.927", "O 0.685 -1.136 2.764", "P 1.166 -2.433 1.939", "O 0.059 -2.869 1.008", "O 1.711 -3.405 2.929", "O 2.388 -1.892 1.037", "O 3.428 0.650 1.824", "O -2.525 -2.817 1.724", "O -2.771 -0.124 1.667", "H 2.115 2.221 -0.884", "H 1.099 2.693 0.313", "H -0.963 -1.323 -1.943", "H -1.967 -0.772 -0.772", "H 1.345 -1.246 -1.815", "H 2.422 -0.050 -1.422", "H -0.163 0.182 -4.004", "H 1.399 1.939 -3.544", "H -0.849 2.488 -4.239", "H -2.351 3.431 -2.377", "H -2.967 1.856 -0.651", "H -1.358 3.567 -0.179", "H 2.081 -1.418 0.201", "H 0.337 -0.420 2.175", "H -0.720 -1.780 -0.361", "H -1.554 -2.889 1.517", "H 2.214 1.511 0.610", "H 3.175 0.849 2.738", "H 3.143 -0.277 1.686", "H -2.626 -3.198 2.609", "H -2.762 -1.118 1.701", "H -1.274 0.323 1.149", "H -3.442 0.109 1.008"], "saddle 3": ["N -0.182 1.139 1.253", "Si 0.686 0.494 -0.390", "N 1.365 -0.320 -2.042", "N 0.682 -1.143 0.338", "N 2.100 1.490 -0.161", "Si 2.069 3.102 -0.823", "Si 3.465 0.857 0.714", "O -0.531 1.090 -1.314", "O -1.570 -2.127 -0.159", "P -2.782 -1.507 0.614", "O -3.659 -2.781 1.107", "O -3.709 -0.737 -0.291", "O -2.276 -0.748 1.827", "O -0.936 -1.999 -2.827", "O -0.104 -1.538 3.242", "O -2.928 1.834 -0.406", "H 0.432 1.076 2.071", "H -0.452 2.123 1.175", "H 1.512 0.397 -2.759", "H 0.673 -0.988 -2.431", "H 0.723 -1.203 1.365", "H 1.366 -1.805 -0.035", "H 3.326 3.792 -0.454", "H 0.915 3.869 -0.289", "H 1.945 3.072 -2.303", "H 3.084 0.516 2.109", "H 4.548 1.864 0.730", "H 3.959 -0.391 0.075", "H -0.467 -1.667 0.093", "H -1.380 1.444 -0.934", "H 2.256 -0.816 -1.944", "H -3.173 -3.369 1.709", "H -1.039 0.598 1.488", "H -1.283 -2.107 -1.910", "H -0.810 -2.901 -3.155", "H -0.954 -1.332 2.774", "H -0.135 -2.491 3.410", "H -3.431 2.301 -1.089", "H -3.305 0.910 -0.381"], "intermediate 3": ["N -0.159 1.159 1.184", "Si 0.713 0.434 -0.408", "N 1.359 -0.529 -1.983", "N 0.640 -1.207 0.430", "N 2.155 1.376 -0.215", "Si 3.597 0.819 0.593", "Si 2.173 2.986 -0.898", "O -0.471 1.010 -1.375", "O -1.814 -2.124 -0.101", "P -2.905 -1.337 0.642", "O -3.948 -2.446 1.243", "O -3.776 -0.488 -0.263", "O -2.314 -0.568 1.823", "O -1.006 -2.098 -2.660", "O -0.201 -1.428 3.237", "O -2.787 1.964 -0.522", "H 0.438 1.123 2.017", "H -0.406 2.145 1.059", "H 1.552 0.133 -2.740", "H 0.627 -1.178 -2.337", "H 0.652 -1.200 1.467", "H 1.352 -1.881 0.133", "H 3.847 1.584 1.840", "H 4.783 0.965 -0.286", "H 3.411 -0.612 0.934", "H 2.113 2.950 -2.380", "H 3.445 3.621 -0.474", "H 1.027 3.785 -0.399", "H -0.319 -1.645 0.198", "H -1.303 1.440 -1.025", "H 2.219 -1.071 -1.850", "H -3.513 -3.094 1.820", "H -1.038 0.649 1.428", "H -1.397 -2.139 -1.747", "H -0.927 -3.020 -2.943", "H -1.057 -1.202 2.779", "H -0.267 -2.371 3.447", "H -3.260 2.424 -1.232", "H -3.235 1.071 -0.434"], "saddle 4": ["N -0.511 0.436 -0.797", "Si -0.659 -0.197 0.964", "N 0.635 -1.518 0.409", "N -1.448 1.546 1.369", "N -2.079 -1.177 1.039", "Si -2.270 -2.246 2.417", "Si -3.371 -1.211 -0.134", "O -0.031 -0.224 2.509", "O 1.809 1.471 -1.967", "P 2.832 0.332 -1.894", "O 4.276 0.937 -2.372", "O 2.998 -0.165 -0.454", "O 2.560 -0.779 -2.892", "O 1.456 3.577 -0.394", "O 0.074 -1.748 -2.535", "O 1.731 1.395 1.314", "H -1.258 1.073 -1.090", "H 0.385 0.939 -1.030", "H 1.560 -1.102 0.153", "H 0.336 -2.057 -0.413", "H -0.741 2.291 1.377", "H -2.197 1.864 0.743", "H -1.049 -3.055 2.640", "H -2.601 -1.509 3.659", "H -3.396 -3.155 2.088", "H -3.272 -0.007 -0.993", "H -4.683 -1.202 0.557", "H -3.303 -2.419 -0.994", "H 0.763 0.340 2.574", "H -0.386 -1.829 -3.383", "H 2.299 0.874 0.686", "H 4.587 1.655 -1.797", "H -0.504 -0.348 -1.487", "H 1.669 2.848 -1.042", "H 2.207 4.187 -0.434", "H -1.847 1.519 2.312", "H 0.993 -1.419 -2.750", "H 1.625 2.268 0.877", "H 0.809 -2.187 1.164"], "intermediate 4": ["N -0.544 0.405 -0.867", "Si -0.362 -0.077 1.017", "N 0.689 -1.602 0.402", "N -1.200 1.646 1.423", "N -1.912 -1.009 1.043", "Si -2.083 -2.189 2.314", "Si -3.249 -0.853 -0.041", "O -0.106 -0.427 2.673", "O 2.936 0.011 -0.592", "P 2.784 0.544 -2.034", "O 4.249 1.114 -2.475", "O 2.505 -0.555 -3.037", "O 1.789 1.702 -2.075", "O 1.155 3.270 -0.030", "O 0.148 -1.822 -2.603", "O 1.264 0.867 1.012", "H -1.390 0.939 -1.086", "H 0.239 0.985 -1.226", "H 1.597 -1.343 -0.016", "H 0.197 -2.153 -0.308", "H -1.187 1.789 2.438", "H -0.747 2.467 1.003", "H -0.908 -3.084 2.450", "H -2.435 -1.635 3.645", "H -3.220 -3.072 1.920", "H -3.393 0.569 -0.462", "H -4.515 -1.257 0.613", "H -3.099 -1.653 -1.288", "H 0.786 -0.254 3.003", "H -0.319 -1.883 -3.448", "H 2.030 0.516 0.356", "H 4.561 1.834 -1.903", "H -0.542 -0.419 -1.498", "H 1.490 2.804 -0.850", "H 1.839 3.910 0.218", "H -2.184 1.687 1.143", "H 1.017 -1.382 -2.813", "H 1.230 1.846 0.799", "H 0.889 -2.235 1.181"], "saddle 5": ["N -0.551 0.399 -0.876", "Si -0.350 -0.077 1.013", "N 0.673 -1.627 0.398", "N -1.191 1.647 1.418", "N -1.909 -1.003 1.049", "Si -2.084 -2.172 2.328", "Si -3.247 -0.848 -0.034", "O -0.101 -0.432 2.672", "O 2.937 0.047 -0.578", "P 2.787 0.567 -2.034", "O 4.252 1.135 -2.462", "O 2.522 -0.547 -3.019", "O 1.787 1.716 -2.080", "O 1.139 3.279 -0.019", "O 0.166 -1.831 -2.606", "O 1.263 0.832 0.990", "H -1.403 0.924 -1.093", "H 0.225 0.988 -1.233", "H 1.595 -1.390 0.004", "H 0.183 -2.157 -0.330", "H -1.186 1.787 2.433", "H -0.729 2.467 1.004", "H -0.917 -3.078 2.467", "H -2.430 -1.610 3.658", "H -3.229 -3.050 1.945", "H -3.394 0.574 -0.455", "H -4.514 -1.254 0.619", "H -3.097 -1.646 -1.283", "H 0.792 -0.263 2.999", "H -0.295 -1.894 -3.455", "H 2.070 0.484 0.284", "H 4.554 1.869 -1.902", "H -0.541 -0.424 -1.507", "H 1.472 2.817 -0.841", "H 1.822 3.921 0.226", "H -2.172 1.693 1.129", "H 1.032 -1.383 -2.810", "H 1.230 1.811 0.806", "H 0.838 -2.272 1.174"], "intermediate 5": ["N -1.202 0.385 -1.371", "Si -0.604 -0.122 0.475", "N 0.423 -1.563 -0.331", "N -1.753 1.358 1.131", "N -0.044 -0.520 2.155", "Si 1.231 0.424 2.841", "Si -0.789 -1.831 2.995", "O -1.960 -1.223 0.536", "O 2.820 0.501 -1.260", "P 2.242 0.557 -2.753", "O 3.505 0.051 -3.612", "O 1.165 -0.480 -2.919", "O 1.896 1.975 -3.122", "O -2.595 -2.900 -1.526", "O 0.264 3.170 -1.316", "O 0.732 0.964 0.240", "H -1.297 1.396 -1.501", "H -0.512 0.088 -2.081", "H 1.273 -1.724 0.215", "H 0.731 -1.368 -1.301", "H -2.159 1.113 2.039", "H -1.214 2.215 1.286", "H 2.563 0.227 2.208", "H 0.944 1.882 2.878", "H 1.396 0.009 4.264", "H -0.085 -2.033 4.291", "H -0.700 -3.126 2.269", "H -2.221 -1.600 3.334", "H -2.803 -0.881 0.863", "H 0.877 2.822 -2.016", "H 0.542 1.831 -0.187", "H 4.207 0.716 -3.710", "H -2.099 -0.038 -1.622", "H -2.487 -3.801 -1.190", "H -2.379 -2.317 -0.758", "H -2.539 1.618 0.525", "H 0.639 4.019 -1.039", "H 2.080 0.655 -0.588", "H -0.087 -2.449 -0.343"], "saddle 6": ["N 1.054 0.592 0.884", "Si 1.149 -0.710 -0.586", "N -0.082 0.476 -1.522", "N 2.608 0.450 -1.306", "N -0.334 -1.681 0.138", "Si -1.024 -2.837 -1.028", "Si -0.069 -2.435 1.721", "O 1.186 -1.658 -2.028", "O -3.113 -0.020 2.662", "P -2.674 0.860 1.360", "O -1.404 1.549 1.825", "O -2.349 -0.184 0.240", "O -3.815 1.740 0.940", "O 1.168 3.109 -1.359", "O -0.482 3.801 0.692", "O 2.290 -1.686 0.256", "H 1.511 1.482 0.667", "H 0.095 0.863 1.201", "H 0.246 1.455 -1.581", "H -0.219 0.153 -2.483", "H 3.448 0.431 -0.719", "H 2.893 0.098 -2.224", "H -1.542 -2.142 -2.223", "H -2.187 -3.448 -0.326", "H -0.114 -3.950 -1.373", "H 0.632 -1.518 2.642", "H 0.661 -3.718 1.606", "H -1.405 -2.726 2.298", "H 1.838 -2.371 -1.990", "H -1.377 -0.884 0.290", "H -3.942 -0.508 2.527", "H -0.879 2.980 1.095", "H 1.530 0.242 1.719", "H 0.564 3.424 -0.637", "H 1.062 3.741 -2.085", "H 2.359 1.442 -1.429", "H -1.240 4.344 0.426", "H 2.971 -1.260 0.792", "H -1.013 0.504 -1.084"], "intermediate 6": ["N 0.993 0.533 0.901", "Si 1.052 -0.616 -0.647", "N -0.239 0.604 -1.435", "N 2.454 0.524 -1.407", "N -0.480 -1.667 0.071", "Si -1.196 -2.746 -1.196", "Si -0.152 -2.553 1.605", "O 0.986 -1.523 -2.109", "O -2.819 -0.013 2.636", "P -2.718 1.003 1.343", "O -1.425 1.763 1.647", "O -2.558 0.102 0.109", "O -3.965 1.855 1.310", "O 2.136 3.126 -0.125", "O -0.535 3.515 -0.144", "O 2.188 -1.577 0.208", "H 1.522 1.405 0.746", "H 0.048 0.867 1.207", "H 0.023 1.594 -1.366", "H -0.369 0.405 -2.431", "H 2.350 0.604 -2.423", "H 2.510 1.487 -1.034", "H -1.684 -1.951 -2.334", "H -2.372 -3.360 -0.523", "H -0.272 -3.836 -1.553", "H 0.506 -1.670 2.583", "H 0.648 -3.755 1.301", "H -1.471 -2.969 2.136", "H 1.660 -2.204 -2.237", "H -1.287 -1.002 0.260", "H -3.591 -0.598 2.588", "H -0.924 2.902 0.546", "H 1.430 0.082 1.708", "H 2.572 3.630 0.578", "H 1.178 3.387 -0.097", "H 3.369 0.093 -1.246", "H -0.904 4.390 0.041", "H 2.512 -2.372 -0.235", "H -1.177 0.539 -0.982"], "saddle 7": ["N -0.612 0.963 1.529", "Si 0.866 -0.224 1.692", "N 1.693 0.806 0.341", "N 2.113 -1.647 1.311", "N -0.334 -1.364 -0.439", "Si 0.645 -1.973 -1.766", "Si -1.537 -2.469 0.221", "O -0.011 -1.393 2.516", "O 0.454 1.013 -2.259", "P -0.912 1.943 -2.090", "O -1.650 1.139 -1.008", "O -1.615 1.967 -3.425", "O -0.449 3.307 -1.596", "O 0.762 3.465 0.751", "O -3.847 -0.250 -1.705", "O 1.734 0.570 2.874", "H -1.035 1.046 0.565", "H -1.384 0.735 2.163", "H 1.564 1.819 0.559", "H 1.324 0.710 -0.623", "H 2.648 -1.592 0.438", "H 2.815 -1.666 2.061", "H -0.007 -1.814 -3.084", "H 0.831 -3.423 -1.497", "H 1.985 -1.341 -1.774", "H -2.331 -3.076 -0.882", "H -2.463 -1.725 1.100", "H -0.864 -3.575 0.935", "H -0.773 -1.119 3.045", "H 0.307 3.462 -0.145", "H 1.054 1.330 -2.951", "H -3.035 0.278 -1.482", "H -0.312 1.918 1.766", "H -0.809 -0.488 -0.735", "H 1.351 4.233 0.752", "H 1.661 -2.567 1.332", "H -4.140 0.102 -2.558", "H 1.611 0.247 3.778", "H 2.705 0.653 0.290"], "the products' complex": ["N -1.866 0.074 0.933", "Si -1.508 -1.258 -0.452", "N -1.040 0.018 -1.543", "N -1.148 -2.581 -1.844", "N 0.302 2.406 1.295", "Si 0.138 3.503 -0.033", "Si 0.014 2.702 2.976", "O -0.324 -1.991 0.455", "O 2.252 -1.882 -0.346", "P 2.629 -0.319 -0.395", "O 1.699 0.277 -1.568", "O 2.247 0.322 0.919", "O 4.044 -0.209 -0.852", "O 0.641 -0.882 2.675", "O 1.173 -1.807 -3.490", "O -3.079 -1.767 -0.250", "H -2.008 -0.348 1.856", "H -1.115 0.776 1.039", "H 0.699 0.228 -1.432", "H -1.396 0.958 -1.374", "H -1.089 -3.528 -1.456", "H -0.255 -2.405 -2.344", "H 1.430 3.666 -0.748", "H -0.863 3.035 -1.031", "H -0.319 4.817 0.481", "H 1.243 2.463 3.775", "H -1.053 1.824 3.525", "H -0.422 4.110 3.143", "H -0.085 -1.628 1.352", "H 1.323 -0.446 2.096", "H 1.308 -2.038 -0.079", "H 1.903 -2.444 -3.524", "H -2.723 0.598 0.727", "H 0.973 1.636 1.111", "H 1.130 -1.513 3.223", "H -1.871 -2.610 -2.571", "H 1.507 -1.078 -2.930", "H -3.402 -2.515 -0.773", "H -1.089 -0.163 -2.545"], "saddle 8": ["N -0.472 0.495 -0.845", "Si -0.747 -0.115 0.906", "N 0.644 -1.384 0.513", "N -1.645 1.569 1.227", "N -2.122 -1.161 0.880", "Si -2.485 -2.017 2.369", "Si -3.201 -1.469 -0.458", "O -0.205 0.048 2.473", "O 2.898 0.145 -0.168", "P 2.919 0.400 -1.682", "O 4.359 1.094 -2.038", "O 2.809 -0.890 -2.484", "O 1.902 1.459 -2.090", "O 1.816 3.914 -0.964", "O 0.280 -1.770 -2.392", "O 1.480 2.041 1.108", "H -1.220 1.095 -1.209", "H 0.411 1.029 -1.018", "H 1.567 -0.914 0.334", "H 0.438 -1.934 -0.332", "H -0.973 2.346 1.218", "H -2.390 1.806 0.562", "H -1.296 -2.745 2.872", "H -2.980 -1.105 3.429", "H -3.551 -2.996 2.041", "H -2.959 -0.462 -1.517", "H -4.610 -1.367 -0.009", "H -2.991 -2.824 -1.026", "H 0.534 -0.485 2.796", "H -0.086 -1.933 -3.274", "H 1.530 1.876 2.059", "H 5.114 0.518 -1.831", "H -0.382 -0.302 -1.517", "H 1.891 3.062 -1.468", "H 1.693 3.575 -0.056", "H -2.075 1.569 2.158", "H 1.229 -1.483 -2.527", "H 2.094 1.376 0.690", "H 0.783 -2.061 1.270"], "intermediate 7": ["N -0.144 0.708 1.772", "Si 0.515 -0.652 0.531", "N -1.244 -1.549 0.765", "N 0.977 -2.035 -0.776", "N 2.114 0.182 0.342", "Si 2.259 1.502 -0.762", "Si 3.447 -0.402 1.273", "O 1.095 -1.587 1.868", "O -2.649 0.143 -1.063", "P -1.355 0.473 -1.786", "O -1.116 -0.288 -3.062", "O -0.156 0.294 -0.786", "O -1.307 2.025 -2.159", "O -1.217 -2.946 -2.544", "O -1.527 3.531 0.030", "O -2.953 1.515 1.201", "H 0.298 1.607 1.568", "H 0.105 0.473 2.736", "H -1.546 -1.522 1.742", "H -1.984 -1.100 0.198", "H 1.583 -1.617 -1.487", "H 1.513 -2.805 -0.364", "H 1.335 2.625 -0.449", "H 2.082 1.138 -2.193", "H 3.634 2.063 -0.649", "H 3.761 -1.838 1.050", "H 3.336 -0.171 2.739", "H 4.666 0.343 0.844", "H 0.187 -2.459 -1.293", "H 0.925 -2.538 1.867", "H -1.232 -2.540 0.510", "H -2.061 2.898 0.571", "H -1.159 0.886 1.750", "H -0.645 3.528 0.434", "H -1.247 -1.986 -2.797", "H -2.969 0.985 0.356", "H -1.381 2.629 -1.360", "H -2.067 -3.115 -2.112", "H -3.872 1.602 1.495"], "saddle 9": ["N 0.173 -1.339 -0.193", "Si -0.766 0.171 0.423", "N 0.688 0.397 1.693", "N -1.801 -0.054 -1.220", "N -1.992 -0.336 1.536", "Si -2.057 -1.873 2.353", "Si -3.249 0.816 1.931", "O -0.874 1.805 0.286", "O 0.426 2.925 -1.650", "P 1.525 1.949 -2.052", "O 2.903 2.802 -1.804", "O 1.568 0.742 -1.109", "O 1.500 1.541 -3.517", "O 2.333 -2.143 1.523", "O -0.415 -0.313 -3.747", "O 3.726 -0.421 -0.076", "H -0.409 -2.079 -0.601", "H 0.784 -0.955 -0.937", "H 0.418 1.092 2.394", "H 1.017 -0.436 2.194", "H -2.484 0.705 -1.300", "H -2.342 -0.926 -1.223", "H -3.174 -2.713 1.850", "H -0.781 -2.589 2.126", "H -2.250 -1.679 3.812", "H -2.745 1.948 2.746", "H -4.260 0.075 2.728", "H -3.900 1.350 0.711", "H -1.258 -0.054 -2.111", "H 2.945 -1.583 0.979", "H 1.497 0.778 1.188", "H 3.696 2.311 -2.074", "H 0.822 -1.787 0.485", "H 2.646 -3.053 1.416", "H 2.959 0.067 -0.492", "H 0.305 0.380 -3.731", "H -0.995 -0.058 -4.479", "H -0.404 2.283 -0.474", "H 4.222 0.252 0.412"]}, "notes_on_the_results": {"doubts": ["A side branch leads to intermediate 7, with another of the molecules bound to the centre. By our calculation of a like case, in which that molecule is the etchant, breaking the named bond from there, or one like it, is easier than returning to the path. That rival reaction may well be the main one, and the barrier leaves its branch out."]}, "run_times": ["search by a learned potential (OrbMol-v2) plus a model of solvation (39 atoms): 1,008 s on 32 vCPUs (AMD EPYC).", "convergence of saddles, with the descents to their ends, by B3LYP-D4 in C-PCM water, in PySCF, 11 runs (39 atoms): 789 to 2,849 s each on 16 vCPUs (AMD EPYC, Intel Xeon).", "relaxation of the lowest candidates by B3LYP-D4 in C-PCM water, in PySCF, 10 runs (39 atoms): 191 to 2,539 s each on 16 vCPUs (AMD EPYC, Intel Xeon).", "vibrations by B3LYP-D4 in C-PCM water, in PySCF, 36 runs (39 atoms): 847 to 2,128 s each on 32 vCPUs (AMD EPYC, Intel Xeon).", "def2-TZVPD single points in PySCF, in four functionals in SMD water, and in ωB97M-V also in C-PCM and a vacuum, 20 runs (39 atoms): 1,406 to 2,043 s each on 8 vCPUs (AMD EPYC, Intel Xeon).", "search by a learned potential (OrbMol-v2) plus a model of solvation, 4 runs (12 to 20 atoms): 99 to 636 s each on 16 vCPUs (AMD EPYC, Intel Xeon).", "relaxation of the lowest candidates by B3LYP-D4 in C-PCM water, in PySCF, 3 runs (19 to 20 atoms): 146 to 196 s each on 8 vCPUs (AMD EPYC).", "vibrations by B3LYP-D4 in C-PCM water, in PySCF, 3 runs (19 to 20 atoms): 234 to 352 s each on 16 vCPUs (AMD EPYC, Intel Xeon).", "def2-TZVPD single points in PySCF, in four functionals in SMD water, and in ωB97M-V also in C-PCM and a vacuum, 6 runs (3 to 20 atoms): 18 to 464 s each on 4 vCPUs (AMD EPYC, Intel Xeon).", "search by a learned potential (OrbMol-v2) plus a model of solvation, 2 runs (3 to 10 atoms): 10 to 133 s each on 4 vCPUs (AMD EPYC).", "relaxation of the lowest candidates by B3LYP-D4 in C-PCM water, in PySCF, 3 runs (3 to 12 atoms): 17 to 146 s each on 4 vCPUs (AMD EPYC).", "vibrations by B3LYP-D4 in C-PCM water, in PySCF, 3 runs (3 to 12 atoms): 7 to 191 s each on 4 vCPUs (AMD EPYC)."]}